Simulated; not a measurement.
{"formula": "Nb4ZnGeC2", "space_group": "P-6m2", "property": "Bader charges", "method": {"name": "r²SCAN, with Bader's analysis of the density", "program": "our DFT code", "known_error": "In our tests on over 100 crystals, our DFT code's and VASP's mean charges of an element differed by 0.01 e in the median, and by about 0.3 e at most, in perchlorates, where our DFT code's match a calculation with all the electrons."}, "notes": ["Sites are numbered by element in the order of the structure's list, and are given only where an element's atoms differ by 0.05 e or more.", "A Bader charge is not an oxidation state: in a salt it's usually smaller, and in an alloy it also counts how the atoms share the space.", "Our own script averages the atoms' charges, and gives any maximum of the density on a bond between two like atoms of a non-metal or metalloid to those atoms.", "Electrons between the atoms, as in an electride, count as an atom's unless the density has a maximum there."], "values": {"mean_charges_e": {"Nb": 1.33, "Zn": -0.65, "Ge": -0.91, "C": -1.88}, "charges_of_unlike_sites_e": {"Nb1": 1.37, "Nb2": 1.29}, "mean_basin_volumes_Å3": {"Nb": 13.6, "Zn": 19.2, "Ge": 19.4, "C": 11.4}}, "structure": {"cell": {"a": 3.203, "c": 13.024}, "sites": [["Nb", "2g", 0, 0, 0.3477], ["Nb", "2h", "1/3", "2/3", 0.1666], ["Zn", "1a", 0, 0, 0], ["Ge", "1d", "1/3", "2/3", 0.5], ["C", "2i", "2/3", "1/3", 0.2544]], "relaxed_in": "r²SCAN", "starting_structure": "a calculated one from the Open Quantum Materials Database"}, "ground_state": {"method": "r²SCAN", "program": "our DFT code", "energy_above_hull_meV_per_atom": 82, "magnetic_order": "none"}, "run_times": {"this_property": ["Our DFT code, r²SCAN single point with Bader charges (8 atoms, 900 k-points): 38 s on 4 vCPUs (Intel Xeon)."]}}